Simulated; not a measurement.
{"formula": "SrAu4Cd2", "space_group": "I4/mmm", "property": "Seebeck coefficient against doping and temperature", "of": {"carriers": "holes"}, "method": {"name": "Boltzmann equation at a constant relaxation time, on r²SCAN's bands with spin–orbit coupling", "program": "The DFT code and BoltzTraP2 26.3.1", "known_error": "In our tests on six undoped semimetals at 300 K, it had the wrong sign in four, and missed the measured coefficients by 9 to 177 μV/K. In later tests with the DFT code on ScAs and WSi₂, whose bands overlap by over 1 eV, it had the right signs, and missed their small coefficients by up to 7 μV/K. Our only test on a doped crystal whose bands overlap by over 0.1 eV in r²SCAN was Cu₃SbSe₄, which is really a semiconductor, and there it missed measured coefficients by up to 340 μV/K."}, "notes": ["Each mass is that of one parabolic band with as many holes and the same conductivity or Seebeck coefficient. Those are of the holes alone, and count the undoped crystal's own among them.", "The values without an axis are for grains of all orientations side by side.", "While one sign of carrier conducts, the coefficient depends on how the relaxation time changes with energy, and not on its length. The second set of values has scattering in proportion to the density of states, which in doped crystals missed measurements by more, nearly always falling short, and sometimes had the wrong sign. Among undoped semimetals it had the measured sign in CoSi, NbP, NbAs, TaAs and ScAs, but on r²SCAN's bands not in Fe₂VAl.", "Doping only moves the Fermi level in the static crystal's bands, which is crude at 10²¹ per cm³. Phonon drag and polarons are left out, and whether the crystal can be so doped or so heated isn't calculated."], "caution": "Some of these results are doubtful; see the notes after them.", "values": {"seebeck_coefficient_microvolt_per_K": null}, "structure": {"cell": {"a": 7.252, "c": 5.608}, "sites": [["Sr", "2a", 0, 0, 0], ["Au", "8h", 0.3058, 0.3058, 0], ["Cd", "4d", 0, 0.5, 0.25]], "relaxed_in": "r²SCAN", "starting_structure": "a calculated one from the Materials Cloud three-dimensional crystals database, as copied in the data set Massive Atomic Diversity"}, "ground_state": {"method": "r²SCAN", "program": "dft", "energy_above_hull_meV_per_atom": 0, "magnetic_order": "none"}, "notes_on_the_results": {"notes": ["The interpolation misses further points by about 14 meV, which is more than our check allows. So the figures are only a guide, and aren't counted as this crystal's values.", "The undoped crystal's own electrons and holes change the coefficient by 10 μV/K or more up to 10²¹ per cm³ at 300 K, up to 10²¹ at 600 K and up to 10²¹ at 900 K, and the second set's often at heavier doping and lower temperature too. Those values hang on the overlap, and on giving electrons and holes the same relaxation time. r²SCAN can close a real gap.", "The bands have an overlap of 1.81 eV, against an overlap of 1.77 eV without spin–orbit coupling. A narrow gap or an overlap can change much with the method, and these results with it.", "Within 0.3 eV of their top, the valence bands have maxima at the zone-boundary point k = (0.5, 0.5, 0.5) (2 valleys). Here k is in the reciprocal axes of the conventional cell. Valleys with a barrier of under 15 meV between them count as one.", "BoltzTraP2 interpolated the bands from 730 k-points that symmetry leaves distinct, and misses further points in and around the overlap by about 14 meV.", "If the real crystal has a gap, even HSE06 may leave it too narrow or closed, since the structure was relaxed without one, which can move the bonds that set it.", "The undoped values hang on the overlap, and the coefficient above all on the assumption that electrons and holes have the same relaxation time.", "The highest power factor is sought among the dopings of 10¹⁷ to 10²¹ per cm³ that give the coefficient the carriers' own sign, and leave the Fermi level within 0.5 eV of the overlap. At 900 K it is still rising at one of those limits. At 300, 600 and 900 K its coefficient is under 100 μV/K in size, so the carriers' own conduction of heat would leave a poor thermoelectric."]}, "run_times": {"this_property": ["r²SCAN+SOC single point with band energies, 4 runs (7 atoms, 320 k-points): from 15 s (bands at 36 k-points) to 47 s (bands at 271 k-points) on 16 vCPUs (Intel Xeon), summing to 2.2 min.", "BoltzTraP2, band interpolation and Boltzmann transport (7 atoms, 7 bands, 730 irreducible k-points): 16 s on 4 vCPUs (Intel Xeon).", "BoltzTraP2, band interpolation and search for valleys (7 atoms, 7 bands, 730 irreducible k-points): 19 s on 4 vCPUs (AMD EPYC).", "Together these used 37 vCPU-minutes."]}}